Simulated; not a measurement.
{"formula": "TbCu4Al8", "space_group": "I4/mmm", "property": "surface energy and work function", "of": {"face": "(1 1 0)", "terminations": ["half a plane of Al, with 2 Al at 0.80 Å and 2 Cu at 1.74 Å beneath it as cut", "half a plane of Al, with TbCu2 at 1.36 Å beneath it as cut"]}, "method": {"name": "r²SCAN on a slab", "program": "our DFT code", "known_error": "In our r²SCAN tests, work functions were 0.2 eV too low on average and up to 0.7 (37 faces of 16 crystals), and five elements' mean surface energies within 21% of measurement; compounds' are untested."}, "notes": ["The surface stress is rough: in our test on one face of a metal, it went from 0.8 to 1.9 N/m with the mesh and the thickness.", "The cut leaves half of one plane on each side, and a face that ends in a whole plane can have very different values.", "The cut breaks 25.4 Cu–Al (2.54 to 2.67 Å), 15.9 Al–Al (2.71 to 2.79 Å), 12.7 Tb–Al (3.04 to 3.19 Å) and 6.4 Tb–Cu (3.34 Å) bonds per nm², for the two new faces together.", "The slab's two sides differ, so its energy and stress are their means, and any pair of numbers is in the order of the terminations.", "The slab is bare and stoichiometric. A learned potential (PET-OMat) chose its cut and starting positions, from which r²SCAN relaxed it, with its middle held. A reconstruction may have been missed, and no other thickness was tried.", "The remaining notes are on the crystal's structure and ground state.", "Tb is calculated as trivalent, with its 4f electrons held in the core, so their moment and levels are left out. Its PAW file is pslibrary's, regenerated with an added f projector that was set by agreement with VASP."], "values": {"mean_surface_energy_J_per_m2": 1.43, "work_function_eV": [4.37, 3.96], "mean_tensile_surface_stress_averaged_over_directions_N_per_m": 2.0, "outer_atoms_move_out_from_slab_middle_A": [{"Al": 0.0}, {"Al": -0.09}]}, "structure": {"cell": {"a": 8.741, "c": 5.095}, "sites": [["Tb", "2a", 0, 0, 0], ["Cu", "8f", 0.25, 0.25, 0.25], ["Al", "8i", 0.3483, 0, 0], ["Al", "8j", 0.2806, 0.5, 0]], "relaxed_in": "r²SCAN", "starting_structure": "a calculated one from the Materials Project", "slab": {"atoms": 52, "thickness_A": 12.4, "surface_cell": {"a": 5.09, "b": 12.36, "gamma": 90.0}}}, "ground_state": {"method": "r²SCAN", "program": "our DFT code", "energy_above_hull_meV_per_atom": 0, "magnetic_order_without_4f_moments": "none"}, "notes_on_the_results": {"notes": ["Another cut of this face gives 1.48 J/m², as the mean of its two sides.", "Another cut of this face gives 1.5 J/m²."]}, "run_times": {"this_property": ["The learned potential PET-OMat, first guess at the structure, which DFT may not use (13 atoms): 11 s on 4 vCPUs (Intel Xeon).", "The learned potential PET-OMat, screening and relaxations of candidate slabs, 3 runs (at most 112 atoms): from 47 s (1 face) to 5.8 min (12 faces) on 16 vCPUs, summing to 7.7 min.", "Our DFT code, r²SCAN relaxation in a fixed cell (39 atoms, 40 k-points, cell with vacuum, 4 steps): 3.9 min on 4 vCPUs (Intel Xeon Platinum 8259CL).", "Our DFT code, r²SCAN relaxation in a fixed cell, 2 runs (cell with vacuum): 74 s (39 atoms, 36 k-points, 4 steps) and 2.4 min (78 atoms, 20 k-points, 6 steps) on 16 vCPUs (AMD EPYC).", "Our DFT code, r²SCAN single point, 4 runs: from 42 s (13 atoms, 1,215 k-points) to 6.9 min (39 atoms, 81 k-points, cell with vacuum) on 4 vCPUs, summing to 13 min.", "Our DFT code, r²SCAN single point, 2 runs: 72 s (26 atoms, 630 k-points) and 2.0 min (78 atoms, 42 k-points, cell with vacuum) on 16 vCPUs (AMD EPYC).", "Our DFT code, r²SCAN relaxation in a fixed cell, 4 runs (cell with vacuum): from 19 s (26 atoms, 64 k-points, 4 steps) to 3.5 min (78 atoms, 18 k-points, 5 steps) on 16 vCPUs, summing to 6.4 min.", "Our DFT code, r²SCAN single point, 8 runs: from 14 s (13 atoms, 11×11×11 k-mesh) to 8.5 min (78 atoms, 45 k-points, cell with vacuum) on 16 vCPUs, summing to 19 min.", "Together these used 12 vCPU-hours.", "These runs were for 7 cuts of its faces together."]}}